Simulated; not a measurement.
{"property": "XPS core-level shifts at a defect", "host": "bixbyite In₂O₃", "formula": "In2O3", "space_group": "Ia-3", "defect": "Hf on a site of In next to a vacancy of In", "symbol": "Hf_In–v_In(-2)", "charge": -2, "series": ["Core-level shifts of Hf in bixbyite In₂O₃", "Core-level shifts of the host's atoms around a guest on a site of In next to a vacancy of In in bixbyite In₂O₃"], "method": "Every value is calculated by DFT, and not measured, in the plane-wave PAW program VASP 6.6.1. The cell has 160 sites, on a lattice from r²SCAN in our DFT code, with one mean-value k-point, a cutoff of 410 eV and the PAW files Hf_sv_GW, In_d and O. The start is the lowest state of this charge in an earlier search of many sites, shapes and spins, in r²SCAN and HSE06. Its relaxation is in the meta-GGA r²SCAN, as a closed shell. That state's bonds, charges and core levels are used to choose at most three atoms, within 5.5 Å of the defect. On that structure, r²SCAN, the screened hybrid HSE06 and the GGA PBEsol give each one's binding energy as the difference of two total energies (ΔSCF), without and with a whole core hole. Its electron leaves the cell, the valence electrons relax, and the atoms and the other core electrons are held. The hole has no spin, and there is no spin–orbit coupling. Such an energy holds a constant of the PAW file, so only its shift is given, from a reference in the same supercell. Our own code aligns each cell with the perfect one by its far atoms' core levels, and takes out the potential of a charged defect's images, as Kumagai and Oba's point charges (Phys. Rev. B 89, 195205) in the crystal's calculated static permittivity. Bader charges are from critic2, with the smooth valence density summed in the whole density's basins, so they can differ from all-electron ones. The warm-ups start from neutral atoms' density, which in a charged cell draws a harmless warning from VASP's mixer (BRMIX).", "definitions": "A positive shift is to a higher binding energy. It's that between two peaks of one sample, with one Fermi level, in the limit of few defects. A defect that moves the Fermi level also moves all the peaks together, which isn't counted. A charged defect's own potential is counted, with no screening by free carriers or by a nearby defect of the other sign. The initial-state part is from the Kohn–Sham core level in the ground state, and the screening part is the rest, which is negative where the electrons screen the hole better than at the reference. The final state is the one that an SCF with a closed shell reached, and there are no satellites, widths or intensities. Few atoms lie beside a dilute defect, so a shift doesn't show that its peak could be seen. A small v is a vacancy.", "lab_check": "This method missed its lab check, whose mark was a mean miss of 25%. On 36 shifts of a host's atom with one or two known bonds changed, r²SCAN's mean miss was 0.63 eV, or 56% of the measured shifts' mean size (59% in HSE06 and 52% in PBEsol). Of the 34 that were measured at 0.3 eV or more, it gave 33 the right sign and 1 almost no shift, but it gave the smaller shift of Si–H in silicon the wrong sign. All are lines of O, C, Si, Ge or As, so no metal's line was checked, and none was measured at a lone defect in a bulk crystal. They are of the same bond at a surface, at an interface or in a film, where its strain, screening and charge differ. Our shift was too large in 13 of the 14 where our defect was charged (mostly O–H), and too small in 15 of the 22 where it was neutral. On 6 shifts between two forms of a guest, mostly in heavily doped or implanted samples, r²SCAN's mean miss was 2.55 eV (89%), with every sign right. Most of that miss is from two shifts in SiO₂ between forms of opposite charge, which it made about 2.5 times too large.", "known_error": "In our tests in r²SCAN, a cell about twice as large moved 35 shifts at 16 charged defects by a mean 0.02 eV (1.5% of their mean size) and at most 0.08, and 12 shifts at 6 neutral ones by a mean 0.04 eV (6%) and at most 0.15, at a deep defect in silicon. A cutoff of 600 eV with harder PAW files for the light elements moved 20 shifts by a mean 0.01 eV (0.7%). Like atoms' core levels in the perfect cells differ by up to 0.04 eV, and mostly by under 0.01, so a shift of under 0.1 eV means little. Searching 61 defects again, with three times the random moves, found a lower state at 7 of their 183 stable charges (4%).", "notes": ["In our tests on a few gas molecules, this PAW file for Hf, with its frozen core, made Hf 4f shifts from the HfO₂ molecule's line about 0.3 eV (19%) larger than all-electron ΔSCF's in PySCF."], "lines": [{"line": "Hf 4f", "atom": "Hf1", "which": "the defect's own Hf", "neighbours_in_r²SCAN": "6 O at 1.97 to 2.24 Å", "Bader_charge_in_r²SCAN_e": 2.6, "against": "the line of Hf_In(+1) in the same crystal", "shift_eV": {"r²SCAN": -1.34, "HSE06": -1.37, "PBEsol": -1.29}, "agreement_between_methods": "The three methods agree on the sign. They span 0.08 eV, or 6% of their mean size.", "parts_in_r²SCAN_eV": {"initial_state": -1.37, "screening": 0.03}, "alignment_and_images_included_in_r²SCAN_eV": -1.0, "reference_sites_in_r²SCAN": [{"neighbours": "6 O at 2.06 to 2.17 Å", "Bader_charge_e": 2.62}]}, {"line": "O 1s", "atom": "O3", "which": "the O whose bonds the defect changes most, or one of several such, which is on or near a site of its own, 2.1 Å from the nearest part of the defect", "neighbours_in_r²SCAN": "1 Hf at 2.05 Å and 2 In at 2.07 to 2.11 Å", "Bader_charge_in_r²SCAN_e": -1.28, "against": "the line of O in the perfect crystal", "shift_eV": {"r²SCAN": -1.01, "HSE06": -1.03, "PBEsol": -1.0}, "agreement_between_methods": "The three methods agree on the sign. They span 0.03 eV, or 3% of their mean size.", "parts_in_r²SCAN_eV": {"initial_state": -1.25, "screening": 0.24}, "alignment_and_images_included_in_r²SCAN_eV": -0.72, "reference_sites_in_r²SCAN": [{"neighbours": "4 In at 2.13 to 2.23 Å", "Bader_charge_e": -1.29}]}, {"line": "O 1s", "atom": "O11", "which": "of the O at and around the defect, the one with the largest initial-state shift, which is on or near a site of its own, 2.5 Å from the nearest part of the defect", "neighbours_in_r²SCAN": "3 In at 2.04 to 2.13 Å", "Bader_charge_in_r²SCAN_e": -1.25, "against": "the line of O in the perfect crystal", "shift_eV": {"r²SCAN": -1.5, "HSE06": -1.54, "PBEsol": -1.43}, "agreement_between_methods": "The three methods agree on the sign. They span 0.11 eV, or 7% of their mean size.", "parts_in_r²SCAN_eV": {"initial_state": -1.6, "screening": 0.1}, "alignment_and_images_included_in_r²SCAN_eV": -0.69, "reference_sites_in_r²SCAN": [{"neighbours": "4 In at 2.13 to 2.23 Å", "Bader_charge_e": -1.29}]}], "structure_in_r²SCAN": {"shape": "One Hf lies on a 6-fold site of In, with 6 O at 1.97 to 2.24 Å. A 6-fold site of In is empty, 3.31 Å from the Hf. The empty site of In is of kind 1 of 2, which has 6 O at 2.18 Å in the perfect crystal. The site of In that holds Hf is of kind 2 of 2, which has 6 O at 2.13 to 2.23 Å in the perfect crystal.", "largest_force_eV_per_Å": 0.04, "triplet_above_the_closed_shell_at_this_structure_and_k_point_eV": 2.16, "nearest_and_most_shifted_atoms": {"columns": "atom, x, y and z (Å from the defect's middle), Bader charge (e), and initial-state shift (eV; Hf 4f, In 3d and O 1s) from its own site in the perfect crystal, or for one of the defect's own atoms from its reference", "rows": ["Hf1 1.089 -0.017 -1.243 +2.60 -1.37", "O2 0.590 1.410 0.026 -1.27 -1.14", "O3 0.154 -1.562 -0.274 -1.28 -1.25", "O4 2.697 -0.842 -0.240 -1.32 -0.66", "O5 2.615 0.906 -2.401 -1.32 -0.53", "O6 0.384 -1.253 -2.890 -1.32 -0.63", "O7 -0.103 1.387 -2.514 -1.32 -0.70", "O8 -2.526 1.157 -0.350 -1.25 -1.50", "O9 0.371 -1.141 2.841 -1.25 -1.52", "O10 -2.238 1.619 2.707 -1.25 -1.59", "O11 -2.686 -1.451 2.400 -1.25 -1.60", "In12 -3.581 2.175 1.215 +1.93 -0.99", "In13 -3.247 0.049 3.736 +1.93 -1.01", "In14 -1.129 -2.482 3.415 +1.93 -0.99", "In15 -1.077 2.520 -0.931 +1.94 -0.78", "In16 1.408 -2.167 1.313 +1.93 -0.81"]}, "references": {"Hf_In(+1)": "One Hf lies on a 6-fold site of In, with 6 O at 2.06 to 2.17 Å. The site of In that holds Hf is of kind 2 of 2, which has 6 O at 2.13 to 2.23 Å in the perfect crystal."}, "primitive_cell_Å": ["5.0785 5.0785 5.0785", "5.0785 -5.0785 -5.0785", "-5.0785 5.0785 -5.0785"], "supercell_matrix": [[-1, 1, 0], [-1, -1, -2], [-1, -2, -1]], "nearest_image_Å": 14.4}, "run_times": ["r²SCAN relaxation in VASP, with core levels and a triplet's single point, 2 runs (159 to 160 atoms): 981 to 2,132 s each on 16 vCPUs (AMD EPYC, Intel Xeon).", "r²SCAN relaxation of the perfect cell in VASP, with core levels and Bader charges (160 atoms): 545 s on 16 vCPUs (AMD EPYC).", "r²SCAN single point in VASP, and its Bader charges in critic2, 3 runs (159 to 160 atoms): 420 to 965 s each on 16 vCPUs (AMD EPYC, Intel Xeon).", "r²SCAN single points without a core hole and with each, in VASP, from a semilocal warm-up, 3 runs (159 to 160 atoms): 545 to 2,468 s each on 16 vCPUs (AMD EPYC).", "HSE06 single point without a core hole, in VASP, from a semilocal warm-up, 3 runs (159 to 160 atoms): 1,614 to 3,044 s each on 16 vCPUs (AMD EPYC, Intel Xeon).", "HSE06 single point with a core hole, in VASP, from a semilocal warm-up, 5 runs (159 to 160 atoms): 2,333 to 3,916 s each on 16 vCPUs (AMD EPYC, Intel Xeon).", "PBEsol single points without a core hole and with each, in VASP, from a semilocal warm-up, 3 runs (159 to 160 atoms): 446 to 1,076 s each on 16 vCPUs (AMD EPYC, Intel Xeon).", "PBEsol single point without a core hole, in VASP, from a semilocal warm-up (160 atoms): 215 s on 16 vCPUs (AMD EPYC)."]}